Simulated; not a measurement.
{"formula": "SrLa2Se4", "space_group": "I-42d", "property": "effective masses", "method": {"name": "r²SCAN+rVV10 without spin–orbit coupling or phonons, as the bare bands' conductivity masses, averaged over each edge's carriers at 300 K", "program": "The DFT code and BoltzTraP2 26.3.1", "known_error": "In our tests against HSE06 with spin–orbit coupling, r²SCAN's mean masses were 8% off for the electrons of 12 semiconductors and 13% off for the holes of nine, which were mostly too light."}, "notes": ["A carrier's mass is the harmonic mean over directions.", "The distance to the next band is the least at one k-point, among the states within 0.1 eV of the edge.", "Spin–orbit coupling splits a degenerate valence top, and can make the holes' density-of-states mass lighter.", "The remaining notes are on the crystal's structure and ground state.", "The gap in r²SCAN+rVV10 is typically 20 to 30% too narrow, by our tests."], "caution": "The crystal's structure or ground state is in some doubt; see the notes after the results.", "values": {"electron_mass_mₑ": 0.77, "electron_masses_by_direction_mₑ": {"in the ab plane": 0.92, "along c": 0.58}, "electron_density_of_states_mass_mₑ": 0.75, "effective_density_of_conduction_states_at_300_K_per_cm3": 1.6e+19, "conduction_bottom_at": "Γ", "distance_to_the_next_conduction_band_eV": 0.01, "hole_mass_mₑ": 0.9, "hole_masses_by_direction_mₑ": {"in the ab plane": 0.63, "along c": 6.8}, "hole_density_of_states_mass_mₑ": 3.4, "effective_density_of_valence_states_at_300_K_per_cm3": 1.6e+20, "valence_top_at": "Γ", "distance_to_the_next_valence_band_eV": 0.0}, "structure": {"cell": {"a": 9.128, "c": 9.099}, "sites": [["Sr", "4a", 0, 0, 0], ["La", "8d", 0.3712, 0.25, 0.125], ["Se", "16e", 0.0751, 0.1743, 0.3056]], "relaxed_in": "r²SCAN+rVV10", "starting_structure": "a calculated one from the Materials Project"}, "ground_state": {"method": "r²SCAN+rVV10", "program": "dft", "energy_above_hull_meV_per_atom": 0, "magnetic_order": "none"}, "notes_on_the_results": {"notes": ["Two bands meet at the valence top.", "The remaining notes are on the crystal's structure and ground state.", "Learned potentials relaxed some other structures of this formula and put them higher, and DFT didn't calculate them, so one may still be lower."]}, "run_times": {"this_property": ["r²SCAN+rVV10 single point with band energies, 6 runs (14 atoms, 3×3×3 k-mesh): from 15 s (bands at 27 k-points) to 64 s (bands at 320 k-points) on 16 vCPUs (AMD EPYC), summing to 4.8 min.", "r²SCAN+rVV10 single point with band energies (14 atoms, 3×3×3 k-mesh, bands at 1 k-point): 17 s on 4 vCPUs (AMD EPYC).", "BoltzTraP2, band interpolation and Boltzmann transport (14 atoms, 9 bands, 639 irreducible k-points): 19 s on 4 vCPUs (AMD EPYC).", "Together these used 79 vCPU-minutes."]}}